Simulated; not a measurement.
{"formula": "LaHfPd2", "space_group": "R-3m", "property": "orbital make-up of the electronic states", "method": {"name": "r²SCAN, with Löwdin's projections of the states", "program": "our DFT code", "known_error": "In our tests on 61 crystals, our DFT code and VASP agreed within 0.05 eV on a centre and 1 point on a share nine times in ten, but another choice of orbitals often changes a share by 10 to 60% of itself, and typically moves a centre by 0.1 eV, or by 0.3 for an early metal's d and 0.7 for a metal's p."}, "notes": ["Our DFT code projects the states on free atoms' orbitals, made orthogonal by Löwdin's method, and our own script averages over energy, so counts and shares are approximate.", "A shell's centre is the mean energy of the middle 80% of its filled states, over all its element's atoms, and its marks are the means around their 10% and 90% points. Its count includes its share of the bonds, so a formally empty shell has one too.", "Energies are from the Fermi level, and states are counted down to −12 eV, or −17 for La 5d and Hf 5d. A shell may have gaps between its marks, so its centre is a mean and needn't be a level. Weight in a distant band can pull a mark far out, and the centre too.", "Densities of states are of both spins, and are converged to about 5%, except beside narrow peaks and in dips. Those at the Fermi level are averaged over about 0.1 eV, so beside a steep edge they take in its tail.", "The rest of the states lies in shells that aren't named, such as most elements' outer s, or in no orbital, as between the atoms. Most metals' empty p shells aren't projected on, so their neighbours' counts and shares take in part of that weight.", "The d shell of La is wide enough to take in part of the neighbours' states, so its weight in the filled states and at the Fermi level can be too high.", "The f shell of La is empty in the free atom, so its count is mixed in from other states, and its weight in the filled states and at the Fermi level depends much on the projection.", "These states are calculated without spin–orbit coupling, which would split Hf 5d."], "values": {"filled_shells": {"La 5d": {"electrons_per_atom": 2.1, "centre_eV": -2.0, "lower_mark_eV": -4.6, "upper_mark_eV": -0.2}, "La 4f": {"electrons_per_atom": 0.1, "centre_eV": -1.88, "lower_mark_eV": -4.3, "upper_mark_eV": -0.2}, "Hf 5d": {"electrons_per_atom": 2.7, "centre_eV": -2.26, "lower_mark_eV": -4.7, "upper_mark_eV": -0.2}, "Pd 4d": {"electrons_per_atom": 9.2, "centre_eV": -3.62, "lower_mark_eV": -4.7, "upper_mark_eV": -2.6}}, "states_at_the_fermi_level_per_eV_per_atom": 0.75, "mean_states_per_eV_per_atom_in_ranges_from_the_fermi_level": {"−1.5 to 0 eV": 0.6, "−0.3 to 0 eV": 0.8, "0 to 0.3 eV": 0.61, "0 to 1.5 eV": 0.97}, "shares_at_the_fermi_level_percent": {"Hf 5d": 46, "La 5d": 27, "Pd 4d": 8, "La 4f": 3, "the rest": 16}, "states_at_the_fermi_level_per_eV_per_atom_of_its_element": {"La 5d": 0.8, "La 4f": 0.094, "Hf 5d": 1.37, "Pd 4d": 0.12}}, "structure": {"cell": {"a": 4.591, "c": 15.106}, "sites": [["La", "3a", 0, 0, 0], ["Hf", "3b", 0, 0, 0.5], ["Pd", "6c", 0, 0, 0.2103]], "relaxed_in": "r²SCAN", "starting_structure": "a calculated one from the Alexandria database"}, "ground_state": {"method": "r²SCAN", "program": "our DFT code", "energy_above_hull_meV_per_atom": 112, "magnetic_order": "none"}, "notes_on_the_results": {"notes": ["Within 1.5 eV of the Fermi level the density of states, per eV and atom and averaged over about 0.1 eV, is highest (1.88) at +1.25 eV. Within 1.5 eV of the Fermi level it is lowest (0.27) at −1.20 eV."]}, "run_times": {"this_property": ["Our DFT code, r²SCAN single point with density of states (4 atoms, 9×9×9 k-mesh, 17×17×17 k-mesh for the density of states): 22 s on 4 vCPUs (AMD EPYC)."]}}